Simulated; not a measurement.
{"film": "amorphous In–Ga–Zn oxide (In:Ga:Zn = 2:1:3)", "defect": "an oxygen vacancy", "method": "Plane-wave PAW DFT in VASP 6.6.1, with the potentials In_d, Ga_d_GW, Zn, O and H, at 450 eV, in a periodic amorphous cell of about 72 metal atoms, made self-consistent at the one k-point (¼, ¼, ¼). Each run begins with a rough one in PBEsol, which in a charged cell gives a BRMIX warning, as it starts from neutral atoms. Every run is a single point at a structure that r²SCAN relaxed in our DFT code, in a cell that a learned potential had quenched. A defect's structure is a minimum from a search about one site. It needn't be the lowest there, nor its charge the stable one. The cell has one defect for about 100 O, and a uniform background cancels any charge. Its O are matched to the perfect film's by the least movement, which also names any vacant site, and a distance from the defect is from the nearest of that site and its H. r²SCAN and LAK are meta-GGAs, and HSE06 is a screened hybrid. A quadrupole coupling, as NMR sees it, is C_Q = eQV_zz/h, where V_zz is the largest principal value in size of the electric field gradient at the nucleus, with the atoms at rest and no spin. η is that tensor's asymmetry, from 0 to 1, and near 1 the sign of C_Q means little. Q is 2.85783 for ²H, −25.58 for ¹⁷O, 772 for ¹¹⁵In, 107 for ⁷¹Ga and 122 for ⁶⁷Zn, in mb (Pyykkö, Mol. Phys. 116, 1328, 2018), the last good to 8%. The cores are frozen, so their polarisation is left out. The atoms described are any H, any hydroxyl's O, the nearest metal to any H on metal and, where electrons are trapped, the nearby metal or pair of metals whose spheres gain most s electrons in r²SCAN. Beside an H, those must also match the metals that hold the electrons in our DFT code. If that leaves no O or no metal, the most changed one is added, which is that within 4 Å whose 1s level the defect moves most, up or down. In, Ga and Zn count as bonded to O within 2.65, 2.35 and 2.5 Å, and to H within 2.45, 2.2 and 2.25, and H to O within 1.3.", "film's_making": "The film is modelled by 7 cubic, periodic and stoichiometric cells of 162 atoms, with no surface and no hydrogen of their own. A learned potential cooled each from a melt, at 10 K/ps from 1,900 to 700 K, at no pressure. 3 more of this film's cells were dropped for beginning to crystallise. r²SCAN relaxed the cells to zero pressure, though a cube keeps a shear stress of about 1 GPa, and aged them: it put a vacancy (neutral, and +2) or a proton at each O, or a hydride beside each metal atom, relaxed, undid that and relaxed again, and kept any form that was over 0.04 eV lower with no O–O or metal–metal bond. A wider search can still find lower ones. A sputtered or ALD film isn't made so, and its structure may differ.", "known_errors": "Against PySCF's r²SCAN with all electrons in 11 small molecules, the gradients at In, Ga and Zn were on average 10 to 12% too small with the usual potentials, and 2 to 4% with semicore ones, which free the next s and p shells. With either they were about 4% too small at O, and 3% too large at H. In four cells of amorphous InGaZnO₄, semicore potentials raised In's by 10%, Ga's by 9% and Zn's by 4%. No value here is corrected for that. In five defects' cells with the usual potentials, a cutoff of 600 eV or four k-points moved an element's in r²SCAN by under 1% on average. No larger cell was tried, and no second code has repeated a film.", "lab_check": "Against seven measured couplings of Zn, Ga and O in crystalline oxides and hydroxides, r²SCAN's median miss was 20%, which misses our bar of 15%, LAK's 20% and HSE06's 18%. r²SCAN's were 20 to 26% too small at three Ga, 43% at the one Zn, and up to 17% too large at three O. With semicore potentials, which we tried afterwards, its median miss was 18%. We found none at In or H, or in a film.", "series": "Quadrupole couplings: oxygen vacancies in amorphous In–Ga–Zn oxide (In:Ga:Zn = 2:1:3)", "cell": {"name": "cell 5, site 154", "atoms_with_no_defect": "In24 Ga12 Zn36 O90", "side_Å": 12.71, "film's_density_g/cm³": 6.06}, "charge": "+2", "metals_about_the_vacant_site_in_the_perfect_film": "InGaZn2", "atoms_within_4_Å_of_the_defect_or_described_below,_by_their_numbers_in_this_cell,_xyz_in_Å": "the vacant site: 0.00 0.00 0.00; O 157: -0.15 1.78 -0.25; Zn 36: -1.85 1.04 0.51; O 141: 1.79 -1.25 0.58; Ga 27: 0.37 1.15 -1.93; Zn 52: 1.30 0.11 2.02; In 4: 0.34 -2.59 -0.12; O 160: -2.31 -0.82 0.99; O 153: -0.74 0.14 -2.94; O 77: -0.25 -0.39 3.02; O 154: 2.21 0.89 -1.96; O 95: -1.33 -2.48 -1.41; O 89: 1.35 -2.14 -2.04; O 109: -2.98 0.83 -1.09; Zn 41: -0.38 -1.71 -2.95; Zn 59: -1.58 -1.73 2.61; O 119: 0.82 2.02 2.77; In 9: 3.09 -1.06 -1.54; O 151: -2.05 2.43 1.79; Zn 62: -1.12 1.47 3.15; Ga 33: -0.51 3.50 -1.00; In 23: -3.32 -1.46 -0.77; O 110: -0.77 -3.26 1.70; O 130: 0.19 2.91 -2.59; Zn 67: 0.77 3.52 1.57", "nuclei": [{"nucleus": "¹⁷O of atom 157", "is": "the most changed O within 4 Å", "neighbours_(and_how_many_O_each_metal_has)": "Ga at 1.87 Å (4 O), Ga at 1.92 Å (4 O), Zn at 2.00 Å (4 O)", "from_the_defect_Å": 1.8, "in_the_perfect_film": "Ga at 1.84 Å (4 O), Zn at 1.90 Å (4 O), Ga at 1.97 Å (5 O)", "moved_from_there_Å": 1.06, "in_the_perfect_film_in_r²SCAN": {"C_Q_MHz": 3.07, "η": 0.89}, "C_Q_MHz": {"r²SCAN": 2.93, "LAK": 2.79, "HSE06": 3.07}, "η": {"r²SCAN": 0.9, "LAK": 0.94, "HSE06": 0.85}}, {"nucleus": "⁶⁷Zn of atom 67", "is": "the most changed metal within 4 Å", "neighbours": "O at 1.91, 1.92, 2.11 and 2.13 Å; nearest metal Ga at 2.88 Å", "from_the_defect_Å": 3.93, "in_the_perfect_film": "O at 1.90, 1.90, 1.94 and 2.06 Å; nearest metal Zn at 2.76 Å", "moved_from_there_Å": 0.95, "in_the_perfect_film_in_r²SCAN": {"C_Q_MHz": 18.6, "η": 0.53}, "C_Q_MHz": {"r²SCAN": 31.7, "LAK": 32.3, "HSE06": 32.1}, "η": {"r²SCAN": 0.57, "LAK": 0.56, "HSE06": 0.59}}], "other_atoms_within_4_Å": {"columns": "the atom (and its neighbours), its distance from the defect in Å, C_Q in MHz in the perfect film in r²SCAN, the same here in r²SCAN, LAK and HSE06, and η here in r²SCAN", "rows": ["Zn 36 (4 O) 2.18 12.3 21.7 22.0 22.2 0.80", "O 141 (In3Zn) 2.26 2.62 2.61 2.42 2.73 0.55", "Ga 27 (4 O, was 5 O) 2.28 9.9 17.6 17.7 18.3 0.84", "Zn 52 (4 O, was 5 O) 2.40 17.6 35.5 36.4 35.9 0.51", "In 4 (5 O, was 6 O) 2.62 -183 193 189 203 0.45", "O 160 (InZn3) 2.64 -2.92 3.00 2.84 3.13 0.19", "O 153 (InGaZn) 3.03 5.21 4.85 4.51 5.09 0.71", "O 77 (Zn4) 3.05 1.85 -1.81 -1.77 -1.86 0.72", "O 154 (InGa2) 3.08 5.04 5.39 4.94 5.69 0.16", "O 95 (In2GaZn) 3.15 2.32 2.70 2.67 2.76 0.51", "O 89 (In2Zn2) 3.25 2.15 -2.42 -2.25 -2.60 0.79", "O 109 (In2GaZn) 3.28 -2.27 2.42 2.23 2.54 0.88", "Zn 41 (4 O) 3.43 -19.2 18.4 18.5 18.7 0.94", "Zn 59 (5 O) 3.50 12.0 15.5 15.9 15.7 0.28", "O 119 (Zn4) 3.52 -2.76 -2.64 -2.59 -2.73 0.47", "In 9 (6 O) 3.61 -183 -245 -243 -260 0.04", "O 151 (Zn3, was Zn4) 3.65 1.63 2.03 1.91 2.13 0.63", "Zn 62 (4 O) 3.65 31.6 34.9 35.6 35.4 0.19", "Ga 33 (4 O) 3.68 13.0 19.6 19.6 20.2 0.46", "In 23 (6 O) 3.71 -207 -226 -225 -239 0.39", "O 110 (In2Zn2) 3.76 -3.38 -3.13 -3.00 -3.33 0.51", "O 130 (InGa2) 3.90 3.79 4.04 3.80 4.22 0.14"]}, "run_times": ["r²SCAN ground state, with core levels and field gradients, in VASP, 2 runs (161 to 162 atoms): 558 to 600 s each on 16 vCPUs (AMD EPYC, Intel Xeon).", "LAK ground state, with core levels and field gradients, in VASP (161 atoms): 502 s on 16 vCPUs (AMD EPYC).", "HSE06 ground state, with core levels and field gradients, in VASP (161 atoms): 3,371 s on 16 vCPUs (AMD EPYC)."]}